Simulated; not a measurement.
{"formula": "K4W2O6S2·3H2O", "space_group": "C2/c", "property": "Bader charges", "method": {"name": "r²SCAN, with Bader's analysis of the density", "program": "our DFT code", "known_error": "In our tests on over 100 crystals, our DFT code's and VASP's mean charges of an element differed by 0.01 e in the median, and by about 0.3 e at most, in perchlorates, where our DFT code's match a calculation with all the electrons."}, "notes": ["Sites are numbered by element in the order of the structure's list, and are given only where an element's atoms differ by 0.05 e or more.", "A Bader charge is not an oxidation state: in a salt it's usually smaller, and in an alloy it also counts how the atoms share the space.", "Our own script averages the atoms' charges, and gives any maximum of the density on a bond between two like atoms of a non-metal or metalloid to those atoms.", "The values leave out spin–orbit coupling.", "The remaining notes are on the crystal's structure and ground state.", "In a wide-gap oxide of Ti, V, Nb, Ta, Mo or W, the gap in r²SCAN is typically 0 to 15% below the measured edge of absorption, by our tests."], "values": {"mean_charges_e": {"K": 0.88, "W": 2.67, "O": -1.16, "H": 0.61, "S": -1.02}, "charges_of_unlike_sites_e": {"O1": -1.28, "O2": -1.13, "O3": -1.11, "O4": -1.26, "O5": -1.1}, "mean_basin_volumes_Å3": {"K": 20.9, "W": 13.1, "O": 20.0, "H": 2.1, "S": 37.7}}, "structure": {"cell": {"a": 9.9, "b": 8.361, "c": 18.52, "beta": 99.3}, "sites": [["K", "8f", 0.0684, 0.1942, 0.0619], ["K", "8f", 0.2074, 0.0128, 0.7858], ["W", "8f", 0.0743, 0.3835, 0.8794], ["O", "4e", 0, 0.2085, 0.25], ["O", "8f", 0.0206, 0.4414, 0.1496], ["O", "8f", 0.1621, 0.41, 0.9696], ["O", "8f", 0.1939, 0.1132, 0.429], ["O", "8f", 0.1986, 0.3422, 0.8237], ["H", "8f", 0.005, 0.2833, 0.2098], ["H", "8f", 0.2397, 0.305, 0.5784], ["H", "8f", 0.2449, 0.0431, 0.4662], ["S", "8f", 0.0663, 0.1729, 0.6233]], "relaxed_in": "r²SCAN", "starting_structure": "a calculated one from the Materials Project"}, "ground_state": {"method": "r²SCAN", "program": "our DFT code", "energy_above_hull_meV_per_atom": 0, "magnetic_order": "none"}, "run_times": {"this_property": ["Our DFT code, r²SCAN single point with Bader charges (46 atoms, 64 k-points): 27 s on 16 vCPUs (AMD EPYC)."]}}